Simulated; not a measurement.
{"fragment": "HCN", "formula": "CHN", "covered_by": "F*, 8 in the cell, or 7.9 a nm²", "face": "Ru(0001)", "about": "Part of a network of reactions for the thermal atomic layer deposition of Ru on itself. The slab was cut from the crystal at rev-vdW-DF2's lattice (a = 2.711, c = 4.276 Å), and is 6.4 Å thick, with its lowest 50% of atoms held. In rev-vdW-DF2's tests of this slab with Cl, CO and an adatom, a finer k-mesh than the energies' moved an energy of adsorption by up to 0.01 eV (0.5%), a wider cell (where the site was the same) by 0.01 eV (0.6%), and more held layers by 0.07 eV (3.3%), where the percentages are of those energies' mean size.", "method": "Plane-wave PAW DFT in our DFT code. rev-vdW-DF2 made the structures and vibrations, from starts that learned potentials proposed, and r²SCAN+rVV10, optB88-vdW and RPBE are single points on those structures. optB88-vdW is close kin to rev-vdW-DF2, so their agreement shows little. RPBE has no dispersion, so it binds large fragments too weakly, to the slab and to each other. A star marks what is adsorbed. Energies are electronic, with no zero-point energy unless they say so. PET-MAD ran with D3 dispersion. The slab is Ru64, with its lowest 32 atoms held, in a cell of 1.02 nm² by 22.5 Å, with a dipole correction. Its k-mesh is 2×2 shifted for structures and 3×3 shifted for energies, which are extrapolated from a Gaussian smearing of 0.2 eV. Each energy had a search for lower electronic states. rev-vdW-DF2's also tested for a magnet, and the other methods have spin only where it found one. In a bond or a structure the slab's atoms are marked (s) and the layer's (l), and z is from the slab's highest atom under the layer alone. Atoms count as bonded within 1.22 times the sum of their covalent radii plus 0.1 Å, and hollows of different stacking aren't told apart. Wavenumbers are with the slab held still, so by the reduced mass the stretch of a bond to one of its atoms is too low, by up to about half where that atom is much the lighter. The layer is held still too, so the stretch of a heavy atom's bond to one of its light atoms can be several times too low. The layer's copies are spectators, and whatever the equation names is added to them. Every structure has that same count, which stay whole on the slab but are arranged anew, and its energy is taken against the layer alone, as its own search arranged it, which needn't be the lowest way. What is added can squeeze the spectators into the rest of a small cell, which can cost more than on a wide face at this coverage. Only a metal atom that is added, bare or in a complex, may bond to spectators, and not if one of its ligands is their like. Any other bond to one counts as another species, and so as another step. Whether such a layer would form, or last at a process's temperature, isn't tested here.", "the_layer_alone_in_rev-vdW-DF2": {"copies_by_their_bonds": {"F to 1 Ru": 4, "F to 3 Ru": 4}}, "known_errors": ["Against 9 binding energies of H, O and small molecules on Ru, Rh and Ir, derived from measurements, the mean absolute error was 0.33 eV (29% of the mean size) in rev-vdW-DF2, 0.49 (43%) in r²SCAN+rVV10, 0.33 (29%) in optB88-vdW and 0.29 (25%) in RPBE. In rev-vdW-DF2, all of them were too strong. RPBE's error is mostly that of NH₃ and two alkanes, which it binds too weakly or not at all. In rev-vdW-DF2, 7 differences between them of over 0.2 eV (0.61 on average) were 25% off, and 100% had the right sign. So rev-vdW-DF2 missed our pass mark (0.2 eV and 25%, with differences under 50% off and 85% right in sign). Trends between faces are barely tested. No measured case had a halogen, a precursor or a large ligand, or was on Mo or a compound.", "That check is of clean faces. Among spectators only two values were checked, water's binding among O on Ru and CO's barrier to burning among O on Rh (with 0.44 of a layer, against the measured 0.5), and the mean absolute error was 0.18 eV (20% of the mean size) in rev-vdW-DF2, 0.33 (37%) in r²SCAN+rVV10, 0.18 (21%) in optB88-vdW and 0.27 (30%) in RPBE. These are too few for a pass.", "A lower arrangement may exist. A fragment that is no step's reactant has seldom had such a start.", "Of 161 random states and tops on covered faces, a search twice as long from another seed found one lower by over 0.1 eV for 29 (18%), by 1.12 eV at most, and only a higher one for 25. It found one for 1 of the 2 that had none.", "In 14 random cases with no spin in the narrower cells, VASP's r²SCAN+rVV10 gave the saddles' heights over their two ends within 0.008 eV of this program's on average (1.0% of their mean size), and 0.04 eV at worst."], "search": "The learned potential PET-MAD relaxed 56 starts, and then 32 changes to the lowest. Another learned potential relaxed the lowest again. DFT relaxed 5 of the proposed structures.", "reaction": "HCN(g) → HCN*", "its_energy_eV": {"covered": {"rev-vdW-DF2": -1.25, "r²SCAN+rVV10": -1.49, "optB88-vdW": -1.14, "RPBE": -0.27, "range": "1.22 eV, 118% of their mean size (0.35 eV without RPBE)", "signs": "agree"}, "clean": {"rev-vdW-DF2": -2.05, "r²SCAN+rVV10": -2.3, "optB88-vdW": -1.86, "RPBE": -1.21}}, "rise_from_the_clean_face_eV": {"rev-vdW-DF2": 0.8, "r²SCAN+rVV10": 0.81, "optB88-vdW": 0.72, "RPBE": 0.95, "range": "0.23 eV, 28% of their mean size (0.09 eV without RPBE)", "signs": "agree"}, "in_rev-vdW-DF2": {"bonded": "C to 2 Ru; N to 3 Ru", "bonded_on_the_clean_face": "C to 3 Ru; N to 3 Ru", "bonds_to_the_slab_Å": {"C1–Ru(s)": [2.17, 2.18], "N3–Ru(s)": [2.02, 2.25, 2.26]}, "own_bonds_Å": {"C1–H2": 1.1, "C1–N3": 1.29}, "bader_charge_e": -0.51, "bader_charges_e": {"C1": 0.34, "H2": 0.19, "N3": -1.04}, "work_function_eV": {"the_layer_alone": 7.07, "with_it": 6.65}, "wavenumbers_cm-1": "157 250 274 366 413 659 964 1389 3044", "to_the_nearest_spectators_Å": ["N3–F(l) 3.01", "N3–F(l) 3.07", "C1–F(l) 3.41"], "structure_Å": "C1 0.00 0.00 1.65; H2 -0.51 -0.30 2.57; N3 1.10 0.65 1.50; Ru(s) 0.97 -1.04 0.00; Ru(s) -0.42 1.35 0.00; Ru(s) 2.33 1.32 0.04; F(l) 2.61 -1.96 1.65; F(l) -0.50 3.25 1.67; F(l) -0.41 -3.37 1.92"}, "run_times": ["a search for a fragment's layers with the learned potential PET-MAD (88 atoms): 1,569 s on 16 vCPUs (AMD EPYC).", "anneals by molecular dynamics, and relaxations with a learned potential, and not DFT (72 atoms): 135 s on one shared H100.", "relaxations with a learned potential, and not DFT, 2 runs (72 to 75 atoms): 1 to 3 s each on one shared H100.", "rev-vdW-DF2 relaxation of a slab in our DFT code, 9 runs (72 to 75 atoms): 37 to 325 s each on 16 vCPUs (AMD EPYC, Intel Xeon).", "rev-vdW-DF2 single point on a slab in our DFT code, with a search for lower electronic states, 4 runs (72 to 75 atoms): 18 to 520 s each on 16 vCPUs (AMD EPYC, Intel Xeon).", "a search for a fragment's poses with the learned potential PET-MAD (67 atoms): 75 s on 16 vCPUs (AMD EPYC).", "a search for a fragment's poses among spectators with the learned potential PET-MAD (75 atoms): 212 s on 16 vCPUs (AMD EPYC).", "r²SCAN+rVV10 single point on a slab in our DFT code, with a search for lower electronic states, 2 runs (72 to 75 atoms): 95 to 137 s each on 16 vCPUs (AMD EPYC).", "optB88-vdW single point on a slab in our DFT code, with a search for lower electronic states, 2 runs (72 to 75 atoms): 36 to 132 s each on 16 vCPUs (AMD EPYC).", "RPBE single point on a slab in our DFT code, with a search for lower electronic states, 2 runs (72 to 75 atoms): 47 to 78 s each on 16 vCPUs (AMD EPYC, Intel Xeon).", "rev-vdW-DF2 force constants of an adsorbate by finite differences in our DFT code (75 atoms): 279 s on 16 vCPUs (AMD EPYC)."]}